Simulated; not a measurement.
{"formula": "CuV2O6", "space_group": "P-1", "property": "magnetic ground state among collinear orders", "method": {"name": "r²SCAN", "program": "dft", "known_error": "On insulators without a U in our tests, it told rightly whether a magnet has a net moment or is an antiferromagnet in 124 of 135, missed measured ordered moments by 0.4 μB on average, and gave an order to 9 of 22 that really have none."}, "notes": ["The moments are spins alone, and a site's is that within a sphere whose radius is about 0.4 of its atom's shortest bond.", "A label such as O1 counts that element's sites, in the structure's order."], "caution": "Some of these results are doubtful; see the notes after them.", "values": {"magnetic_order": "ferromagnetic", "kind_of_order_is_decided_in_this_method": false, "net_moment_μB_per_formula_unit": 1.0, "magnetisation_T": 0.11, "site_moments_μB": {"Cu": 0.65, "O1": 0.05, "O2": 0.06}, "list_of_orders": [{"order": "spins opposed in all of the Cu–Cu pairs at 3.59 Å, all at 5.21 Å and all at 6.68 Å", "energy_meV_per_magnetic_atom": -0.3}, {"order": "spins opposed in all of the Cu–Cu pairs at 3.59 Å, all at 5.21 Å and none at 6.68 Å", "energy_meV_per_magnetic_atom": -0.2}, {"order": "spins opposed in none of the Cu–Cu pairs at 3.59 Å, none at 5.21 Å and all at 6.68 Å", "energy_meV_per_magnetic_atom": 0.0}, {"order": "parallel spins", "energy_meV_per_magnetic_atom": 0}]}, "measured": ["Measured: ordered moment 0.7 μB (triclinic, for Cu, 0 K, powder neutron diffraction with NMR extrapolation).", "Measured: ordered moment 0.72 μB (for Cu, assuming one of two possible magnetic structures, extrapolated to 0 K, by neutron diffraction, on a powder)."], "structure": {"cell": {"a": 3.592, "b": 4.904, "c": 6.681, "alpha": 77.6, "beta": 86.51, "gamma": 73.87}, "sites": [["Cu", "1a", 0, 0, 0], ["V", "2i", 0.2122, 0.548, 0.681], ["O", "2i", 0.081, 0.8651, 0.752], ["O", "2i", 0.2856, 0.2825, 0.8877], ["O", "2i", 0.2733, 0.4688, 0.3986]], "relaxed_in": "r²SCAN", "starting_structure": "a calculated one from the Materials Project"}, "ground_state": {"method": "r²SCAN", "program": "dft", "energy_above_hull_meV_per_atom": 0}, "notes_on_the_results": {"notes": ["By their coarse meshes of k-points, the list's energies can be several meV off.", "The lowest orders that were compared lie within 1 meV per magnetic atom of each other, so in this method the crystal would order only below about 10 K, if at all, unless other pairs of spins couple more strongly.", "The magnetic order is undecided, since the lowest states are too close to rank with confidence. One of them has opposed spins and no net moment, and the values are for another.", "No state is clearly lower than this one, of those found from 12 collinear starts. The list's distances and energies, per Cu, are from rougher runs with fewer k-points, on the structure relaxed from parallel spins. With the full k-points, and relaxed only where that promised a gain, the best other state lies 0.3 meV per Cu lower. That is so slight that parallel spins are shown by convention. The gap depends on the order: in r²SCAN and on the same k-points, another state, with opposed spins and no net moment, has a gap that is 0.07 eV wider. The list leaves out further states, from +0.4 up.", "Without a U, the gap in r²SCAN of a compound with moments on an open d shell can be several times too narrow."]}}